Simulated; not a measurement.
{"formula": "Ti4CSb2", "space_group": "Pbam", "property": "Bader charges", "method": {"name": "r²SCAN, with Bader's analysis of the density", "program": "our DFT code", "known_error": "In our tests on over 100 crystals, our DFT code's and VASP's mean charges of an element differed by 0.01 e in the median, and by about 0.3 e at most, in perchlorates, where our DFT code's match a calculation with all the electrons."}, "notes": ["Sites are numbered by element in the order of the structure's list, and are given only where an element's atoms differ by 0.05 e or more.", "A Bader charge is not an oxidation state: in a salt it's usually smaller, and in an alloy it also counts how the atoms share the space.", "Our own script averages the atoms' charges, and gives any maximum of the density on a bond between two like atoms of a non-metal or metalloid to those atoms.", "Electrons between the atoms, as in an electride, count as an atom's unless the density has a maximum there.", "The values leave out spin–orbit coupling."], "structure": {"cell": {"a": 7.03, "b": 10.153, "c": 3.375}, "sites": [["Ti", "4g", 0.1273, 0.1822, 0], ["Ti", "4h", 0.1739, 0.9348, 0.5], ["C", "2a", 0, 0, 0], ["Sb", "4h", 0.0646, 0.6519, 0.5]], "relaxed_in": "r²SCAN", "starting_structure": "a calculated one from the Alexandria database"}, "values": {"mean_charges_e": {"Ti": 1.28, "C": -2.29, "Sb": -1.41}, "charges_of_unlike_sites_e": {"Ti1": 1.24, "Ti2": 1.31}, "mean_basin_volumes_Å3": {"Ti": 11.5, "C": 15.3, "Sb": 29.6}}, "ground_state": {"method": "r²SCAN", "program": "our DFT code", "energy_above_hull_meV_per_atom": 53, "magnetic_order": "none"}, "run_times": {"this_property": ["Our DFT code, r²SCAN single point with Bader charges (14 atoms, 384 k-points): 28 s on 16 vCPUs (Intel Xeon)."]}}